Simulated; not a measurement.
{"formula": "CeNiAl4", "space_group": "Cmcm", "property": "orbital make-up of the electronic states", "method": {"name": "r²SCAN, with Löwdin's projections of the states", "program": "our DFT code", "known_error": "In our tests on 61 crystals, our DFT code and VASP agreed within 0.05 eV on a centre and 1 point on a share nine times in ten, but another choice of orbitals often changes a share by 10 to 60% of itself, and typically moves a centre by 0.1 eV, or by 0.3 for an early metal's d and 0.7 for a metal's p."}, "notes": ["Our DFT code projects the states on free atoms' orbitals, made orthogonal by Löwdin's method, and our own script averages over energy, so counts and shares are approximate.", "A shell's centre is the mean energy of the middle 80% of its filled states, over all its element's atoms, and its marks are the means around their 10% and 90% points. Its count includes its share of the bonds, so a formally empty shell has one too.", "Energies are from the Fermi level, and states are counted down to −12 eV, or −17 for Ce 5d and Al 3p. A shell may have gaps between its marks, so its centre is a mean and needn't be a level. Weight in a distant band can pull a mark far out, and the centre too.", "Densities of states are of both spins, and are converged to about 5%, except beside narrow peaks and in dips. Those at the Fermi level are averaged over about 0.1 eV, so beside a steep edge they take in its tail.", "The rest of the states lies in shells that aren't named, such as most elements' outer s, or in no orbital, as between the atoms. Most metals' empty p shells aren't projected on, so their neighbours' counts and shares take in part of that weight.", "The d shell of Ce is wide enough to take in part of the neighbours' states, so its weight in the filled states and at the Fermi level can be too high.", "These states are calculated without spin–orbit coupling, which would split Ce 4f.", "The remaining notes are on the crystal's structure and ground state.", "r²SCAN leaves the 4f electron of trivalent Ce at the Fermi level, which can make an insulator a metal. A partly filled 4f shell has several states in r²SCAN, and a calculation can end in one that is up to 0.1 eV per atom above the lowest.", "r²SCAN can give a metal moments that are too large, or that the real one lacks, and can choose the wrong order."], "caution": "The crystal's structure or ground state is in some doubt; see the notes after the results.", "structure": {"cell": {"a": 4.113, "b": 15.631, "c": 6.597}, "sites": [["Ce", "4c", 0, 0.3856, 0.25], ["Ni", "4c", 0, 0.7257, 0.25], ["Al", "4a", 0, 0, 0], ["Al", "4c", 0, 0.5789, 0.25], ["Al", "8f", 0, 0.1911, 0.0537]], "relaxed_in": "r²SCAN", "starting_structure": "a calculated one from the Materials Project"}, "values": {"filled_shells": {"Ce 5d": {"electrons_per_atom": 2.7, "centre_eV": -2.54, "lower_mark_eV": -6.0, "upper_mark_eV": -0.6}, "Ce 4f": {"electrons_per_atom": 1.1, "centre_eV": -0.43, "lower_mark_eV": -1.9, "upper_mark_eV": -0.1}, "Ni 3d": {"electrons_per_atom": 8.9, "centre_eV": -2.57, "lower_mark_eV": -3.7, "upper_mark_eV": -1.5}, "Al 3p": {"electrons_per_atom": 2.0, "centre_eV": -3.24, "lower_mark_eV": -7.1, "upper_mark_eV": -0.9}}, "states_at_the_fermi_level_per_eV_per_atom": 0.53, "mean_states_per_eV_per_atom_in_ranges_from_the_fermi_level": {"−1.5 to 0 eV": 0.56, "−0.3 to 0 eV": 0.55, "0 to 0.3 eV": 0.53, "0 to 1.5 eV": 1.45}, "shares_at_the_fermi_level_percent": {"Ce 4f": 50, "Al 3p": 23, "Ce 5d": 13, "Ni 3d": 7, "the rest": 7}, "states_at_the_fermi_level_per_eV_per_atom_of_its_element": {"Ce 5d": 0.41, "Ce 4f": 1.58, "Ni 3d": 0.24, "Al 3p": 0.19}}, "ground_state": {"method": "r²SCAN", "program": "our DFT code", "energy_above_hull_meV_per_atom": 1, "magnetic_order": "antiferromagnetic"}, "notes_on_the_results": {"notes": ["Within 1.5 eV of the Fermi level the density of states, per eV and atom and averaged over about 0.1 eV, is highest (2.88) at +1.25 eV. Within 1.5 eV of the Fermi level it is lowest (0.37) at −0.75 eV.", "The remaining notes are on the crystal's structure and ground state.", "In its magnetic order, a distortion shifts atoms by up to 0.01 Å, which is averaged out in the structure that is given."]}, "run_times": {"this_property": ["Our DFT code, r²SCAN single point with density of states (24 atoms, 5×5×5 k-mesh, 900-point k-mesh for the density of states, spin-polarised): 8.8 min on 16 vCPUs (AMD EPYC)."]}}